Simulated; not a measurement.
{"material": "A free film of monoclinic (P2₁/c) ZrO2 with (111) faces, 6 layers of cations thick, at its crystal's own lattice, bare, doped with 1 × (1 Si for Zr) in the cell", "series": ["A free film of ZrO2, 6 layers of cations thick, with 4 in each, at its crystal's own lattice, doped with 1 × (1 Si for Zr) in the cell. What changes is the phase and its face.", "A free film of a compound in the phase monoclinic (P2₁/c) with (111) faces, 6 layers of cations thick, at its crystal's own lattice, bare, doped with 1 × (1 Si for the host's cation) in the cell. What changes is the compound.", "A free film of monoclinic (P2₁/c) ZrO2 with (111) faces, 6 layers of cations thick, at its crystal's own lattice, bare, doped with 1 × (a dopant's neutral group) in the cell. What changes is the dopant."], "method": "Plane-wave PAW DFT in VASP 6.6.1, with static nuclei and a 600 eV cutoff, on a neutral periodic film of Zr23SiO48 with 14 Å of vacuum and a dipole correction. It was cut from the crystal's r²SCAN+rVV10 structure (indexed on a cell of 5.130, 5.234 and 5.291 Å at 90.0°, 99.1° and 90.0°), with a face of 7.328 × 7.442 Å at 115.0°. Energies are on a 1×2 k-mesh that is shifted off Γ. Levels are on a 2×2 one with Γ, which can miss a band's edge, and so are HSE06's energies, as differences from r²SCAN+rVV10's. One-shot HSE06 is HSE06's energy and levels on r²SCAN+rVV10's orbitals, without self-consistency. There is no vibrational energy, substrate or electrode. The cell has 24 cation sites, 4 in each layer, so the dopants aren't dilute. At each depth the learned potential PET-MAD, with an electrostatic term of ours, searched their sites and surroundings, from the undoped film's r²SCAN+rVV10 structure. The dopants stay in the named layers of cations, or for an anion beside them, and anything that only balances their charge may lie about a layer further. The middle is only 2 layers under a face's, so it isn't the bulk. It is both central layers, which dopants may share, so the sign of the vacuum's step there can depend on which the search took. r²SCAN+rVV10 relaxed the lowest few, with every atom free and steps from PET-MAD, and the other functionals' values are single points on the lowest that keeps the phase, or failing that the lowest. For the solution energy the undoped film takes up 1 cation of α-cristobalite and gives off 1 cation of monoclinic ZrO2. By our own mark, a doped film keeps its phase if the bonds of the half of its cations that lie furthest from the dopants are, as vectors, within 0.16 Å of the undoped film's on average.", "known_errors": ["r²SCAN+rVV10's segregation energies, against 4 estimated from annealed surfaces (Y in ZrO2 and Al2O3, Ca in MgO and Mg in Al2O3): 143% off on average (our mark is 50%), and 3 are too large in size; 4 of 4 have the right sign. This missed our marks. Their trends across dopants, and the solution energies, are unchecked.", "The crystals' ionisation energies in HSE06, one-shot or self-consistent, against 9 from photoemission on oxides and GaN: 7% off on average (our mark is 10%), and 3 are too large in size; the changes between them are 71% off (mark 50%), and 24 of 27 go the right way. This missed our marks.", "A search with twice the effort, from another seed, found a lower form, by over 0.05 eV a cell, in 3 of 35 of the dopants' depths that keep their phase. The largest gain was 1.05 eV a cell, or 70% of their mean solution energy.", "In PBEsol, Quantum ESPRESSO's energies for each area differ from VASP's by 1.1% on average, in 82 of our bare films.", "On average over the 319 of our bare ZrO2 films that had both, one-shot HSE06 differs from self-consistent HSE06 by 0.2% in the energy for each area, +0.05 eV (+0.6%) in the ionisation energy and +0.12 eV (+2.4%) in the gap.", "A dopant's own empty level may be further off. One-shot gaps are wider than self-consistent ones by 10% in TiO2, 32% in CeO2, and within 5% of them in our other compounds that had both.", "A doped film often has several nearly tied forms, and which is lowest can change the vacuum's step by 1 eV, or as much as its whole size."], "thickness_at_the_crystal's_density_nm": 1.7, "segregation_energy_eV_per_Si": {"about": "The film's energy with the dopants there, over that with them in its middle.", "in the top layer": {"r²SCAN+rVV10": -1.67, "r²SCAN": -1.597, "PBEsol": -1.614, "LDA": -1.811, "one-shot HSE06": -1.665, "methods_agree_on_the_sign": "yes"}, "in the second layer": {"r²SCAN+rVV10": -0.578, "r²SCAN": -0.521, "PBEsol": -0.545, "LDA": -0.74, "one-shot HSE06": -0.616, "methods_agree_on_the_sign": "yes"}}, "about_the_edges": "Against the vacuum beside each face. The film's own edges are its last filled and first empty levels, wherever in the film they lie.", "the_undoped_film's_own_edges_eV": {"r²SCAN+rVV10": {"top": {"ionisation_energy": 7.12, "electron_affinity": 2.96}, "bottom": {"ionisation_energy": 7.12, "electron_affinity": 2.96}, "gap": 4.16}, "one-shot HSE06": {"top": {"ionisation_energy": 7.86, "electron_affinity": 2.52}, "bottom": {"ionisation_energy": 7.87, "electron_affinity": 2.52}, "gap": 5.35}}, "about_the_sites": "Coordinations are Hoppe's effective ones, with their weighted bond lengths, and charges are Bader's.", "with_the_dopants": {"in the top layer": {"search": "PET-MAD relaxed 177 starts, of which 0 left the phase, and r²SCAN+rVV10 relaxed 6. Of PET-MAD's starts, 3 came from the forms that like dopants or hosts take. The others ended +0.49, +0.66, +0.66, +0.82 and +1.00 eV from this one.", "r²SCAN+rVV10_change_in_the_bonds_far_from_them_A": 0.02, "that_change_in_each_layer_from_the_top_A": [0.61, 0.15, 0.06, 0.03, 0.01, 0.01], "solution_energy_eV_per_Si": {"r²SCAN+rVV10": 0.409, "r²SCAN": 0.513, "PBEsol": 0.4, "LDA": 0.242, "one-shot HSE06": 0.543, "methods_agree_on_the_sign": "yes"}, "change_from_the_undoped_film_in_the_top's_vacuum_over_the_bottom's_eV": {"r²SCAN+rVV10": 0.33, "r²SCAN": 0.33, "PBEsol": 0.31, "LDA": 0.31}, "the_film's_own_edges_eV": {"r²SCAN+rVV10": {"top": {"ionisation_energy": 7.2, "electron_affinity": 3.23}, "bottom": {"ionisation_energy": 6.87, "electron_affinity": 2.9}, "gap": 3.96}, "one-shot HSE06": {"top": {"ionisation_energy": 7.97, "electron_affinity": 2.79}, "bottom": {"ionisation_energy": 7.64, "electron_affinity": 2.46}, "gap": 5.18}}, "r²SCAN+rVV10_sites": [{"what": "Si", "depth_under_the_top_layer_A": 0.12, "coordination": 3.9, "bond_A": 1.644, "bader_charge_e": 3.19}]}, "in the second layer": {"search": "PET-MAD relaxed 222 starts, of which 0 left the phase, and r²SCAN+rVV10 relaxed 2. Of PET-MAD's starts, 2 came from the forms that like dopants or hosts take. The others ended +0.08 eV from this one.", "r²SCAN+rVV10_change_in_the_bonds_far_from_them_A": 0.04, "that_change_in_each_layer_from_the_top_A": [0.29, 0.35, 0.14, 0.07, 0.04, 0.02], "solution_energy_eV_per_Si": {"r²SCAN+rVV10": 1.501, "r²SCAN": 1.589, "PBEsol": 1.469, "LDA": 1.314, "one-shot HSE06": 1.592, "methods_agree_on_the_sign": "yes"}, "change_from_the_undoped_film_in_the_top's_vacuum_over_the_bottom's_eV": {"r²SCAN+rVV10": -0.02, "r²SCAN": -0.02, "PBEsol": -0.03, "LDA": -0.03}, "the_film's_own_edges_eV": {"r²SCAN+rVV10": {"top": {"ionisation_energy": 6.84, "electron_affinity": 2.8}, "bottom": {"ionisation_energy": 6.86, "electron_affinity": 2.82}, "gap": 4.04}, "one-shot HSE06": {"top": {"ionisation_energy": 7.59, "electron_affinity": 2.34}, "bottom": {"ionisation_energy": 7.62, "electron_affinity": 2.36}, "gap": 5.25}}, "r²SCAN+rVV10_sites": [{"what": "Si", "depth_under_the_top_layer_A": 3.25, "coordination": 4.0, "bond_A": 1.653, "bader_charge_e": 3.2}]}, "in the middle": {"search": "PET-MAD relaxed 177 starts, of which 0 left the phase, and r²SCAN+rVV10 relaxed 3. Of PET-MAD's starts, 3 came from the forms that like dopants or hosts take. The others ended +0.07 and +0.14 eV from this one.", "r²SCAN+rVV10_change_in_the_bonds_far_from_them_A": 0.06, "that_change_in_each_layer_from_the_top_A": [0.05, 0.09, 0.18, 0.41, 0.14, 0.04], "solution_energy_eV_per_Si": {"r²SCAN+rVV10": 2.079, "r²SCAN": 2.11, "PBEsol": 2.014, "LDA": 2.054, "one-shot HSE06": 2.209, "methods_agree_on_the_sign": "yes"}, "change_from_the_undoped_film_in_the_top's_vacuum_over_the_bottom's_eV": {"r²SCAN+rVV10": 0.42, "r²SCAN": 0.42, "PBEsol": 0.37, "LDA": 0.37}, "the_film's_own_edges_eV": {"r²SCAN+rVV10": {"top": {"ionisation_energy": 7.09, "electron_affinity": 3.25}, "bottom": {"ionisation_energy": 6.67, "electron_affinity": 2.84}, "gap": 3.84}, "one-shot HSE06": {"top": {"ionisation_energy": 7.83, "electron_affinity": 2.79}, "bottom": {"ionisation_energy": 7.42, "electron_affinity": 2.37}, "gap": 5.05}}, "r²SCAN+rVV10_sites": [{"what": "Si", "depth_under_the_top_layer_A": 8.76, "coordination": 4.0, "bond_A": 1.662, "bader_charge_e": 3.19}]}}, "r²SCAN+rVV10_structure_with_the_dopants_in_the_top_layer": {"cell_A": [[7.328, 0.0, 0.0], [-3.15, 6.743, 0.0], [0.0, 0.0, 30.2]], "fractional_positions": {"O": "0.6175 0.6615 0.7675; 0.5336 0.1413 0.7628; 0.1742 0.2890 0.7601; 0.9988 0.5484 0.7595; 0.7978 0.9785 0.7194; 0.2079 0.8856 0.7187; 0.3223 0.5813 0.7085; 0.7216 0.5084 0.7005; 0.9862 0.3415 0.6826; 0.3540 0.2555 0.6808; 0.5178 0.9554 0.6690; 0.9382 0.8356 0.6601; 0.1593 0.6608 0.6273; 0.5692 0.5357 0.6215; 0.1147 0.1720 0.6152; 0.7576 0.2575 0.6103; 0.6992 0.9066 0.5903; 0.3381 0.0040 0.5831; 0.8836 0.6406 0.5725; 0.2925 0.5004 0.5674; 0.5264 0.3294 0.5345; 0.9314 0.1849 0.5288; 0.4804 0.8292 0.5205; 0.1239 0.9260 0.5126; 0.0565 0.5654 0.4954; 0.7025 0.6653 0.4876; 0.2509 0.3097 0.4801; 0.6561 0.1620 0.4746; 0.8908 0.9916 0.4400; 0.2948 0.8439 0.4349; 0.8408 0.4849 0.4251; 0.4880 0.5878 0.4179; 0.4190 0.2290 0.4015; 0.0676 0.3275 0.3934; 0.6135 0.9690 0.3865; 0.0184 0.8205 0.3804; 0.2491 0.6546 0.3453; 0.6565 0.5113 0.3393; 0.2052 0.1459 0.3317; 0.8433 0.2416 0.3252; 0.7998 0.8887 0.3073; 0.4337 0.9880 0.3027; 0.9703 0.6099 0.2871; 0.3720 0.4814 0.2858; 0.5966 0.3075 0.2497; 0.0243 0.1848 0.2435; 0.5767 0.8060 0.2412; 0.2193 0.9062 0.2325", "Zr": "0.4693 0.3639 0.7435; 0.5012 0.8834 0.7361; 0.8988 0.7559 0.7330; 0.2534 0.9829 0.6531; 0.8150 0.0483 0.6510; 0.2845 0.4554 0.6411; 0.8388 0.5242 0.6385; 0.6131 0.6487 0.5557; 0.1743 0.7150 0.5540; 0.6452 0.1165 0.5498; 0.2053 0.1856 0.5463; 0.9761 0.3054 0.4621; 0.5380 0.3746 0.4598; 0.0056 0.7751 0.4541; 0.5694 0.8475 0.4520; 0.3399 0.9675 0.3693; 0.8998 0.0333 0.3657; 0.3643 0.4384 0.3599; 0.9314 0.5075 0.3561; 0.6891 0.6128 0.2745; 0.2811 0.7226 0.2720; 0.7481 0.0997 0.2656; 0.2832 0.1591 0.2638", "Si": "0.0985 0.4300 0.7322"}}, "run_times": ["a crystal's r²SCAN+rVV10 relaxation in VASP, with steps from PET-MAD (12 atoms): 274 s on 16 vCPUs (AMD EPYC).", "a search of the faces with the learned potential PET-MAD, 2 runs (72 atoms): 223 to 258 s each on 16 vCPUs (AMD EPYC, Intel Xeon).", "a film's r²SCAN+rVV10 relaxation in VASP, with steps from PET-MAD, 12 runs (72 atoms): 944 to 1,942 s each on 16 vCPUs (AMD EPYC, Intel Xeon).", "a search of the dopants' sites with the learned potential PET-MAD, 6 runs (72 atoms): 119 to 452 s each on 32 vCPUs (AMD EPYC, Intel Xeon).", "a search of the dopants' sites with the learned potential PET-MAD, 3 runs (72 atoms): 66 to 87 s each on 8 vCPUs (AMD EPYC).", "a film's single points in VASP, in r²SCAN+rVV10, r²SCAN, PBEsol and the LDA, with Bader's charges by critic2, 4 runs (72 atoms): 1,722 to 2,001 s each on 16 vCPUs (AMD EPYC, Intel Xeon).", "a film's one-shot HSE06 single point in VASP, after one in r²SCAN+rVV10, 4 runs (72 atoms): 1,138 to 1,769 s each on 32 vCPUs (AMD EPYC, Intel Xeon).", "a crystal's single points in VASP, in r²SCAN+rVV10, r²SCAN, PBEsol and the LDA, with Bader's charges by critic2, 2 runs (12 atoms): 203 to 274 s each on 8 vCPUs (AMD EPYC).", "a crystal's one-shot HSE06 single point in VASP, after one in r²SCAN+rVV10, 3 runs (12 atoms): 104 to 197 s each on 8 vCPUs (AMD EPYC, Intel Xeon).", "a crystal's r²SCAN+rVV10 relaxation in VASP, with steps from PET-MAD (12 atoms): 447 s on 8 vCPUs (AMD EPYC).", "a crystal's single points in VASP, in r²SCAN+rVV10, r²SCAN, PBEsol and the LDA, with Bader's charges by critic2 (12 atoms): 179 s on 16 vCPUs (AMD EPYC)."]}